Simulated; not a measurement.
{"material": "amorphous C₇₈H₁₆Si₆ at 2.163 g/cm³", "nominal_atomic_percent": {"C": 78.0, "H": 16.0, "Si": 6.0}, "how_its_cells_were_made": "Learned potentials (NEPs) cooled 6 melts of about 113 atoms (starting temperature 4000 K) at 35 to 140 K/ps, at the stated density. Of several coolings of each, the amorphous one of lowest energy was annealed by the learned potential PET-MAD. The amorphous ones were 6 from NEP89. VASP, in r²SCAN+rVV10 without spin, then relaxed each glass's atoms at 0 K. Springs hindered gas molecules from forming while it was hot. The density is an input. So fast a quench leaves far more dangling bonds than a real film has, and the composition may really crystallise or unmix.", "cell": "Number 6 of 6. One cell's values scatter about the glass's.", "atoms_in_the_cell": {"C": 88, "H": 18, "Si": 7}, "structure": {"method": "A learned potential's quench, last relaxed in r²SCAN+rVV10 by our DFT code.", "cubic_cell_side_angstrom": 9.92, "positions_angstrom": {"C": [[3.46, 7.38, 0.68], [8.09, 1.94, 6.53], [8.08, 7.29, 7.87], [4.36, 6.01, 3.83], [5.7, 6.79, 1.52], [0.25, 7.85, 6.3], [2.98, 3.67, 6.79], [9.92, 5.75, 7.36], [3.48, 2.49, 5.98], [7.51, 8.51, 8.41], [2.4, 3.99, 3.64], [7.78, 9.75, 7.59], [2.62, 8.29, 5.57], [6.69, 8.44, 9.55], [5.81, 1.91, 5.57], [9.65, 5.31, 3.86], [3.07, 9.47, 7.52], [9.59, 8.27, 5.05], [1.37, 1.15, 7.91], [9.15, 1.88, 8.64], [0.5, 3.5, 7.37], [9.36, 4.43, 7.7], [5.69, 9.9, 1.47], [5.86, 1.08, 9.33], [4.63, 5.3, 9.78], [9.22, 0.74, 0.9], [3.82, 8.7, 6.43], [7.76, 2.5, 4.19], [6.06, 9.67, 0.13], [2.31, 0.65, 7.08], [9.08, 2.26, 3.95], [9.33, 7.03, 7.2], [2.57, 1.27, 5.75], [5.09, 3.38, 7.57], [3.74, 3.73, 3.78], [2.42, 8.74, 4.15], [3.09, 6.39, 3.46], [9.83, 1.07, 9.65], [5.51, 6.87, 4.09], [5.88, 1.31, 1.92], [7.85, 1.39, 7.95], [3.23, 6.56, 8.27], [5.15, 1.88, 4.34], [2.89, 8.25, 1.71], [2.82, 7.86, 3.14], [4.78, 4.67, 3.74], [6.26, 3.47, 8.43], [6.17, 4.38, 3.87], [4.01, 2.59, 4.54], [1.76, 2.0, 2.24], [2.08, 5.35, 3.34], [7.2, 2.08, 5.47], [1.2, 0.7, 9.23], [6.67, 7.06, 0.36], [6.76, 3.19, 3.25], [4.82, 2.17, 6.69], [2.21, 6.65, 7.24], [1.44, 0.46, 2.27], [1.85, 2.52, 3.48], [4.45, 6.31, 0.86], [8.21, 8.57, 2.37], [2.86, 8.97, 8.83], [1.64, 7.73, 6.42], [0.66, 3.88, 0.75], [6.21, 7.03, 2.77], [1.89, 3.0, 1.06], [3.25, 7.65, 9.22], [6.66, 1.93, 8.67], [5.83, 2.03, 3.07], [3.87, 5.33, 8.58], [9.46, 1.84, 6.25], [1.37, 5.54, 7.12], [3.99, 4.23, 7.6], [0.27, 2.05, 7.52], [0.05, 1.83, 4.96], [1.67, 4.15, 7.04], [6.69, 5.92, 9.33], [6.0, 4.59, 9.68], [1.45, 0.01, 3.82], [2.22, 9.43, 1.29], [7.37, 6.07, 8.18], [0.14, 9.1, 4.04], [0.01, 0.2, 1.94], [7.68, 7.33, 2.86], [2.13, 9.72, 9.82], [9.33, 9.2, 2.81], [0.75, 5.62, 2.89], [1.49, 1.46, 4.61]], "H": [[4.52, 9.34, 5.88], [1.25, 6.68, 0.27], [5.29, 7.84, 4.54], [0.11, 4.79, 4.75], [2.73, 3.64, 1.33], [7.05, 9.72, 6.76], [4.72, 1.3, 7.34], [3.25, 0.61, 5.24], [5.51, 9.11, 2.17], [4.4, 7.87, 6.83], [2.21, 2.49, 0.16], [8.15, 0.8, 0.97], [9.46, 2.5, 2.96], [8.74, 9.56, 7.09], [6.41, 1.91, 1.19], [4.93, 1.53, 9.69], [8.81, 4.75, 3.46], [7.82, 8.94, 1.44]], "Si": [[9.12, 3.54, 9.65], [7.27, 4.05, 1.25], [8.57, 6.84, 4.42], [8.14, 6.23, 1.33], [0.47, 5.7, 1.04], [6.77, 5.59, 5.11], [7.5, 4.5, 7.24]]}}, "density": {"method": "It's an input.", "g_per_cm3": 2.16}, "pressure": {"method": "The static pressure at that density, in r²SCAN+rVV10 by our DFT code.", "known_error": "It was within 1.5 GPa of VASP's in 19 films. It depends on the quench, and isn't a prediction of a deposited film's stress.", "gpa": 0.2}, "thermal_conductivity": {"method": "Calculated by the harmonic theory of Allen and Feldman, in r²SCAN+rVV10 without spin, by our plane-wave PAW DFT code. That relaxed the cell's atoms again at its volume, to 0.003 eV/Å, and found its force constants by perturbation theory, at 500 eV and the k-point (¼, ¼, ¼). They were interpolated to 4×4×4 wavevectors. The long-ranged forces of the Born charges are left out in this cell, where the filled and empty levels at that k-point, which may be a defect's, lie within 0.5 eV, and the levels there are smeared by 0.05 eV. A mode's diffusivity sums its couplings to the others by the heat flux, and we gave that sum's delta function a Gaussian's standard deviation of 2.4 meV, which is four spacings of the lower half of the modes. The modes have Bose–Einstein statistics, and the structure is frozen at every temperature. Anharmonicity, the long free paths of sound waves, any electrons' heat and a film's interfaces are left out.", "known_error": "It failed its check, and can read far too low. For 17 films of silicon nitride, silicon and carbon at room temperature, it gave a median 0.7 of the measured value, and 0.4 to 1.0 for eight in ten. It told them apart no better than one constant does. Hydrogenated silicon came out at a third of the measured value, and a bulk diamond-like carbon at under a tenth. Three carbon films read 0.8 to 1.5 at room temperature, and 0.4 to 0.9 at 100 K.", "cautions": ["Some of these results are doubtful; see the notes after them."], "at_300_k_w_per_m_k": 1.22, "along_x_y_and_z_at_300_k_w_per_m_k": [1.15, 1.27, 1.23], "by_temperature_w_per_m_k": {"100 K": 0.353, "150 K": 0.606, "200 K": 0.841, "250 K": 1.05, "300 K": 1.22, "400 K": 1.47, "500 K": 1.64, "600 K": 1.75}, "notes_on_the_results": {"cautions": ["In this cell, halving or doubling the Gaussian changes the value at 100 K by 15%."]}}, "run_times": ["r²SCAN+rVV10 relaxation, perturbation theory and Allen–Feldman sums in our DFT code (113 atoms): 435 s on 16 vCPUs (AMD EPYC)."]}